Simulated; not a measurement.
{"formula": "MgCd3Te4", "space_group": "Amm2", "property": "Bader charges", "method": {"name": "r²SCAN+rVV10, with Bader's analysis of the density", "program": "our DFT code", "known_error": "In our tests on over 100 crystals, our DFT code's and VASP's mean charges of an element differed by 0.01 e in the median, and by about 0.3 e at most, in perchlorates, where our DFT code's match a calculation with all the electrons."}, "notes": ["Sites are numbered by element in the order of the structure's list, and are given only where an element's atoms differ by 0.05 e or more.", "A Bader charge is not an oxidation state: in a salt it's usually smaller, and in an alloy it also counts how the atoms share the space.", "Our own script averages the atoms' charges, and gives any maximum of the density on a bond between two like atoms of a non-metal or metalloid to those atoms.", "The values leave out spin–orbit coupling.", "The remaining notes are on the crystal's structure and ground state.", "The gap in r²SCAN+rVV10 is typically 20 to 30% too narrow, by our tests.", "With spin–orbit coupling a gap in r²SCAN+rVV10 is usually too narrow, so it needn't be nearer the real one than the gap without."], "values": {"mean_charges_e": {"Mg": 1.6, "Cd": 0.61, "Te": -0.86}, "charges_of_unlike_sites_e": {"Te1": -1.11, "Te2": -0.61, "Te3": -0.86}, "mean_basin_volumes_Å3": {"Mg": 7.7, "Cd": 24.5, "Te": 48.3}}, "structure": {"cell": {"a": 4.599, "b": 9.188, "c": 12.984}, "sites": [["Mg", "2a", 0, 0, 0], ["Cd", "2a", 0, 0, 0.4982], ["Cd", "4e", 0.5, 0.2489, 0.2491], ["Te", "2b", 0.5, 0, 0.1213], ["Te", "2b", 0.5, 0, 0.6239], ["Te", "4d", 0, 0.247, 0.8753]], "relaxed_in": "r²SCAN+rVV10", "starting_structure": "a calculated one, made by putting other elements into a structure from the Materials Project or the Crystallography Open Database and relaxing it with the learned potential PET-OMat"}, "ground_state": {"method": "r²SCAN+rVV10", "program": "our DFT code", "energy_above_hull_meV_per_atom": 2, "magnetic_order": "none"}, "run_times": {"this_property": ["Our DFT code, r²SCAN+rVV10 single point with Bader charges (8 atoms, 128 k-points): 55 s on 4 vCPUs (Intel Xeon)."]}}